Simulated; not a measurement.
{"material": "amorphous SiO₂/largely crystalline HfO₂ with an oxide layer of 50% Al and 50% Ta, at 10.9×10¹⁴ cations/cm²", "family": "thinner and thicker dipole layers between amorphous silica and largely crystalline hafnia", "design": {"dopant": "Ta", "codopant": "Al", "share": 50, "cations": 12}, "added_cations_1e14_per_cm2": {"Al": 5.44, "Ta": 5.44}, "method": "Learned potentials made this structure. NEP89 quenched the two films, and PET-MAD relaxed them, and then, with every mass set to 25 u, melted the middle of the stack at 5000 K, held it at 3200 K for 4.5 ps, cooled it to 1400 K in 9 ps and then to 100 K, and relaxed it. r²SCAN at 500 eV (PAW, Γ point, dipole correction) then relaxed it for up to 12 steps, towards 0.12 eV/Å. Atoms tagged 0 stayed where the potentials put them, and those tagged 2 moved as one body. The undoped stacks' and crystalline oxides' values were calculated beforehand in the DFT code, with the same PAW files. A threshold shift is the vacuum step of a blank, which is the same stack with a layer of HfO₂, less this stack's. The blank's layer has as many cations as this one. What HSE06 adds to the blank is taken from a blank with eight. No cell was tested for whether bonds still join the silica to the hafnia.", "check_against_measurements": "At this dose the method failed its check. With La, Al and Y, mean shifts from the blank were 0.37 V off, where predicting no shift gives 0.29, though the three came out in the measured order. From the stack with no layer, which wasn't the check's zero, they were 0.20 V off. The measured values were interpolated or scaled from other doses, and the other elements and quantities are unchecked at this one. Measured with Al alone, in other stacks: +40 mV for each 10¹⁴/cm² (Suarez-Segovia et al., IEEE Electron Device Letters), and +0.12 V for 0.56 nm of its oxide (Zheng et al., IEEE Transactions on Electron Devices, 2022). Measured with Ta alone, in other stacks: about +0.1 V from a cap of unknown dose (Sato et al., VLSI Symposium 2008).", "limits": "There is no silicon channel, gate metal or fixed charge, and the layer was put at the interface by hand. The potentials have no explicit long-range electrostatics. PET-MAD's energies favour large dipoles more than r²SCAN's do, so it probably exaggerates differences between layers. The slab's free faces can set its gap. The melt's height is fixed by an assumed volume for each oxide, which the added thickness mostly repeats.", "note": "This is one small glass. Its step scatters from glass to glass by 0.6 to 1.2 V, depending on the layer, so only the mean of many is a prediction. A state's shares are as the DFT code divides it among the atoms, and another division would give other shares.", "zero_of_the_shifts": "The blank only adds HfO₂ to HfO₂, which should shift nothing, yet its vacuum step lies 0.41 ± 0.05 V from that of the stack with no layer, for an unknown cause. So the zero of these shifts is unsure by about that much, and those from the blank were mostly more negative than the measured ones.", "threshold_shift_of_all_cells_V": {"mean": 0.024, "standard_error": 0.073, "cells": 128, "mean_from_the_stack_with_no_layer": 0.434}, "r2SCAN": {"vacuum_step_hafnia_less_silica_eV": -2.306, "slab_gap_eV": 3.675, "highest_filled_state_shares": {"O": 0.96, "Si": 0.03, "Hf": 0.0, "Al": 0.01, "Ta": 0.0}, "lowest_empty_state_shares": {"O": 0.37, "Si": 0.0, "Hf": 0.18, "Al": 0.0, "Ta": 0.45}, "threshold_shift_V": 1.222, "largest_force_left_eV_per_angstrom": 0.057, "dopants": {"Al": {"effective_coordination_number": 4.05, "oxygen_bond_angstrom": 1.785, "share_of_its_oxygens_on_Si": 0.36, "share_of_its_oxygens_on_Hf": 0.52}, "Ta": {"effective_coordination_number": 4.85, "oxygen_bond_angstrom": 1.929, "share_of_its_oxygens_on_Si": 0.2, "share_of_its_oxygens_on_Hf": 0.56}}, "Si_O_Si_bridges": 41, "oxygens_on_one_Si": 14, "O_O_bonds": 0}, "structure_from_the_learned_potentials": {"cell_angstrom": [10.5, 10.5, 31.0], "elements": "O O O Si O O Si O O Si Si Si O O Si Si O Si O Si O Si Si Si O O Si O Si O O O Si Si O O Si O O Si O O Si O O O O O O O O O O Si O Si Si O O Si O O O O O O O O Si O O O O O O O Hf Hf Hf Hf Hf Hf O Hf O Hf O O O O Hf O Hf O O O Hf O O Hf O O O O O O Hf Hf O O O O Hf Hf O O O O O O O O O O Hf O O O O O Hf Hf Hf Hf O Hf O Hf O O O O O Hf Al O Al Al Ta Ta Ta O O O O O O O Ta O O O O Ta O O O O O Al Al O Ta Al O O O O O O", "tags": "100100001000001110111101111100100010100001000010111100110001100001110101211222212111111212221122221122111111212121212111212221212211222212121221111111111111111111111111111111111111", "positions_angstrom": [[8.917, 10.003, 13.567], [1.394, 6.51, 7.751], [8.62, 4.161, 5.494], [0.5, 6.215, 11.287], [8.257, 10.079, 9.033], [5.277, 7.773, 5.965], [3.845, 8.242, 6.533], [9.301, 0.424, 6.932], [5.228, 8.582, 10.296], [4.896, 7.31, 9.244], [1.675, 0.043, 9.119], [8.517, 4.153, 8.621], [9.757, 8.275, 7.665], [2.667, 0.768, 8.082], [8.409, 9.773, 10.639], [7.086, 1.99, 11.338], [6.062, 2.138, 12.589], [6.628, 7.547, 6.819], [4.304, 6.163, 10.216], [10.319, 10.302, 12.701], [4.032, 2.193, 10.196], [8.563, 7.158, 12.472], [4.367, 3.67, 6.536], [4.862, 9.026, 11.847], [9.927, 10.116, 11.152], [10.326, 4.722, 11.364], [8.722, 4.488, 11.43], [10.183, 7.062, 12.419], [2.022, 5.938, 6.368], [6.277, 7.185, 8.386], [8.134, 8.274, 11.303], [3.202, 4.806, 6.402], [3.911, 0.792, 7.071], [8.727, 9.536, 7.583], [6.534, 2.489, 9.905], [3.847, 7.892, 8.137], [1.322, 9.022, 14.778], [3.892, 2.138, 6.113], [4.679, 3.568, 8.126], [0.535, 7.675, 8.471], [0.061, 2.708, 6.662], [8.328, 2.961, 11.775], [7.195, 4.681, 6.164], [7.486, 8.92, 6.751], [1.434, 8.998, 8.715], [0.747, 5.16, 5.651], [0.965, 7.545, 15.277], [3.81, 9.864, 6.291], [0.165, 6.995, 9.903], [4.395, 0.056, 12.095], [6.043, 8.921, 12.911], [2.826, 5.471, 14.819], [7.202, 4.192, 7.702], [10.064, 4.243, 6.313], [8.007, 5.63, 12.335], [3.621, 6.391, 11.708], [5.148, 2.332, 9.054], [7.341, 6.294, 6.103], [0.371, 0.977, 8.918], [4.309, 5.171, 14.377], [2.082, 0.162, 10.648], [2.702, 7.331, 5.779], [9.688, 4.899, 7.764], [8.979, 2.593, 8.738], [5.714, 4.137, 5.686], [2.058, 6.007, 11.584], [4.451, 5.5, 12.785], [8.161, 4.878, 9.974], [9.943, 1.676, 7.786], [3.692, 7.931, 12.195], [5.21, 1.019, 8.067], [7.294, 9.846, 18.012], [9.918, 0.916, 25.506], [4.202, 7.707, 18.902], [9.603, 7.7, 21.617], [1.169, 3.31, 23.491], [2.922, 4.727, 23.972], [1.169, 2.064, 25.078], [8.175, 7.309, 25.082], [7.081, 6.88, 15.869], [6.421, 4.728, 23.971], [9.629, 9.301, 20.266], [1.458, 3.461, 19.517], [8.552, 1.613, 21.745], [0.771, 4.635, 16.466], [4.624, 5.822, 17.845], [5.808, 7.5, 21.062], [8.18, 8.558, 23.499], [6.812, 9.006, 15.598], [1.171, 5.837, 23.691], [9.922, 9.973, 23.984], [1.172, 8.559, 23.498], [2.254, 7.701, 19.082], [10.234, 2.714, 21.264], [9.925, 8.605, 25.461], [2.92, 8.607, 25.454], [8.17, 2.062, 25.076], [2.919, 3.36, 25.447], [10.147, 5.154, 21.912], [1.784, 2.929, 21.469], [9.92, 3.358, 25.452], [4.67, 0.589, 23.688], [7.818, 8.368, 20.075], [10.103, 8.828, 18.23], [7.008, 1.838, 17.552], [8.213, 0.534, 20.046], [6.382, 4.25, 19.852], [9.939, 4.473, 20.013], [4.672, 5.841, 23.683], [8.18, 5.55, 20.004], [6.418, 3.358, 25.442], [2.803, 4.552, 21.913], [2.918, 9.975, 23.981], [7.72, 6.854, 21.451], [2.925, 6.164, 25.5], [8.055, 2.967, 20.082], [8.172, 0.585, 23.692], [9.77, 10.493, 21.931], [7.406, 0.88, 14.965], [2.936, 7.094, 21.183], [2.92, 0.919, 25.503], [2.989, 1.375, 21.693], [1.168, 0.587, 23.694], [4.668, 3.315, 23.488], [6.42, 9.976, 23.98], [4.615, 5.33, 19.821], [6.422, 6.165, 25.499], [0.731, 6.107, 19.76], [8.176, 3.31, 23.49], [8.173, 5.838, 23.688], [5.958, 8.705, 19.201], [1.925, 3.292, 17.586], [4.669, 2.065, 25.072], [4.673, 7.311, 25.078], [9.921, 6.163, 25.504], [9.922, 4.724, 23.976], [6.306, 5.151, 21.84], [1.172, 7.31, 25.083], [10.483, 1.292, 13.369], [6.423, 8.607, 25.452], [6.283, 7.261, 17.648], [4.671, 8.563, 23.496], [6.418, 0.918, 25.501], [0.946, 6.872, 21.659], [4.52, 6.259, 21.343], [2.099, 1.337, 17.024], [3.275, 1.164, 11.327], [7.354, 9.255, 13.93], [8.576, 1.712, 18.556], [6.394, 0.164, 16.632], [4.879, 1.238, 21.28], [9.309, 3.009, 15.197], [9.523, 3.449, 18.072], [4.678, 0.88, 15.435], [10.463, 0.793, 19.071], [3.07, 2.034, 12.897], [2.2, 9.446, 17.872], [5.049, 10.198, 20.327], [4.649, 1.889, 13.791], [1.005, 9.341, 13.209], [6.546, 1.23, 22.149], [0.227, 10.081, 15.566], [8.537, 5.67, 16.214], [0.496, 10.274, 17.563], [1.082, 8.678, 20.46], [3.608, 4.068, 17.398], [4.814, 10.083, 17.524], [8.015, 7.558, 13.955], [6.246, 4.636, 17.989], [1.705, 6.125, 15.945], [9.513, 4.277, 16.419], [5.176, 2.595, 20.111], [9.298, 1.189, 14.917], [3.325, 10.488, 16.588], [2.758, 9.55, 15.23], [7.457, 0.414, 11.3], [9.429, 1.012, 16.876], [2.528, 6.502, 17.461], [4.703, 3.583, 14.542], [5.349, 5.966, 15.4]]}, "structure_after_r2SCAN": {"cell_angstrom": [10.5, 10.5, 31.0], "elements": "O O O Si O O Si O O Si Si Si O O Si Si O Si O Si O Si Si Si O O Si O Si O O O Si Si O O Si O O Si O O Si O O O O O O O O O O Si O Si Si O O Si O O O O O O O O Si O O O O O O O Hf Hf Hf Hf Hf Hf O Hf O Hf O O O O Hf O Hf O O O Hf O O Hf O O O O O O Hf Hf O O O O Hf Hf O O O O O O O O O O Hf O O O O O Hf Hf Hf Hf O Hf O Hf O O O O O Hf Al O Al Al Ta Ta Ta O O O O O O O Ta O O O O Ta O O O O O Al Al O Ta Al O O O O O O", "tags": "100100001000001110111101111100100010100001000010111100110001100001110101211222212111111212221122221122111111212121212111212221212211222212121221111111111111111111111111111111111111", "positions_angstrom": [[9.076, 9.957, 13.477], [1.394, 6.51, 7.751], [8.62, 4.161, 5.494], [0.516, 6.251, 11.296], [8.257, 10.079, 9.033], [5.277, 7.773, 5.965], [3.845, 8.242, 6.533], [9.301, 0.424, 6.932], [5.22, 8.597, 10.29], [4.896, 7.31, 9.244], [1.675, 0.043, 9.119], [8.517, 4.153, 8.621], [9.757, 8.275, 7.665], [2.667, 0.768, 8.082], [8.442, 9.773, 10.62], [7.132, 2.014, 11.31], [6.077, 2.159, 12.537], [6.628, 7.547, 6.819], [4.306, 6.17, 10.213], [10.452, 10.268, 12.576], [4.037, 2.198, 10.194], [8.576, 7.198, 12.449], [4.367, 3.67, 6.536], [4.905, 9.053, 11.845], [9.996, 10.044, 11.057], [10.353, 4.754, 11.39], [8.749, 4.522, 11.431], [10.198, 7.109, 12.418], [2.022, 5.938, 6.368], [6.277, 7.185, 8.386], [8.142, 8.276, 11.259], [3.202, 4.806, 6.402], [3.911, 0.792, 7.071], [8.727, 9.536, 7.583], [6.547, 2.485, 9.885], [3.847, 7.892, 8.137], [1.412, 9.046, 14.686], [3.892, 2.138, 6.113], [4.679, 3.568, 8.126], [0.535, 7.675, 8.471], [0.061, 2.708, 6.662], [8.354, 2.995, 11.772], [7.195, 4.681, 6.164], [7.486, 8.92, 6.751], [1.434, 8.998, 8.715], [0.747, 5.16, 5.651], [0.988, 7.587, 15.184], [3.81, 9.864, 6.291], [0.17, 6.996, 9.901], [4.377, 0.072, 12.089], [6.129, 9.039, 12.859], [2.844, 5.493, 14.744], [7.202, 4.192, 7.702], [10.064, 4.243, 6.313], [8.029, 5.665, 12.332], [3.65, 6.406, 11.707], [5.148, 2.332, 9.054], [7.341, 6.294, 6.103], [0.371, 0.977, 8.918], [4.325, 5.159, 14.318], [2.072, 0.169, 10.653], [2.702, 7.331, 5.779], [9.688, 4.899, 7.764], [8.979, 2.593, 8.738], [5.714, 4.137, 5.686], [2.075, 6.076, 11.608], [4.482, 5.455, 12.729], [8.185, 4.894, 9.973], [9.943, 1.676, 7.786], [3.791, 7.921, 12.256], [5.21, 1.019, 8.067], [7.344, 9.969, 17.892], [9.847, 1.118, 25.372], [4.201, 7.78, 18.752], [9.589, 7.839, 21.51], [1.098, 3.512, 23.356], [2.85, 4.929, 23.837], [1.097, 2.266, 24.943], [8.103, 7.511, 24.947], [7.094, 6.905, 15.757], [6.35, 4.93, 23.836], [9.63, 9.416, 20.127], [1.423, 3.56, 19.395], [8.483, 1.724, 21.572], [0.774, 4.665, 16.339], [4.614, 5.917, 17.713], [5.806, 7.665, 20.902], [8.109, 8.76, 23.364], [6.806, 9.018, 15.536], [1.099, 6.039, 23.556], [9.85, 10.175, 23.85], [1.101, 8.761, 23.363], [2.254, 7.801, 18.954], [10.17, 2.846, 21.147], [9.853, 8.807, 25.326], [2.849, 8.809, 25.32], [8.099, 2.264, 24.942], [2.847, 3.562, 25.312], [10.061, 5.296, 21.773], [1.719, 3.059, 21.35], [9.848, 3.56, 25.317], [4.598, 0.791, 23.553], [7.838, 8.478, 19.92], [10.159, 8.905, 18.1], [7.046, 1.924, 17.289], [8.195, 0.646, 19.89], [6.354, 4.356, 19.729], [9.894, 4.585, 19.877], [4.601, 6.043, 23.548], [8.133, 5.65, 19.872], [6.346, 3.56, 25.307], [2.672, 4.721, 21.784], [2.847, 10.177, 23.846], [7.722, 6.988, 21.3], [2.854, 6.366, 25.365], [8.007, 3.054, 19.915], [8.101, 0.787, 23.557], [9.713, 10.635, 21.794], [7.494, 0.756, 14.755], [2.931, 7.221, 21.041], [2.848, 1.121, 25.368], [2.925, 1.501, 21.56], [1.096, 0.789, 23.558], [4.596, 3.517, 23.353], [6.348, 10.178, 23.845], [4.593, 5.431, 19.694], [6.35, 6.367, 25.364], [0.682, 6.203, 19.627], [8.104, 3.512, 23.355], [8.101, 6.04, 23.553], [5.955, 8.797, 19.034], [1.928, 3.352, 17.475], [4.597, 2.267, 24.937], [4.602, 7.513, 24.943], [9.849, 6.365, 25.369], [9.85, 4.927, 23.841], [6.234, 5.336, 21.712], [1.1, 7.512, 24.948], [10.595, 1.278, 13.215], [6.352, 8.809, 25.317], [6.302, 7.325, 17.546], [4.6, 8.765, 23.361], [6.346, 1.12, 25.366], [0.927, 6.974, 21.506], [4.533, 6.42, 21.177], [2.147, 1.396, 16.926], [3.264, 1.179, 11.31], [7.429, 9.386, 13.899], [8.556, 1.789, 18.373], [6.418, 0.199, 16.481], [4.805, 1.292, 21.113], [9.341, 3.012, 15.02], [9.491, 3.519, 17.923], [4.712, 0.904, 15.367], [10.451, 0.884, 18.939], [3.06, 2.068, 12.866], [2.256, 9.55, 17.8], [4.922, 10.29, 20.115], [4.654, 1.899, 13.711], [1.16, 9.35, 13.108], [6.482, 1.151, 21.965], [0.328, 10.149, 15.444], [8.53, 5.666, 16.066], [0.54, 10.372, 17.448], [1.07, 8.772, 20.336], [3.588, 4.141, 17.298], [4.866, 10.093, 17.421], [8.025, 7.628, 13.917], [6.218, 4.697, 17.872], [1.706, 6.154, 15.841], [9.523, 4.285, 16.245], [5.171, 2.682, 20.008], [9.398, 1.184, 14.743], [3.372, 10.524, 16.519], [2.844, 9.54, 15.178], [7.563, 0.456, 11.313], [9.492, 1.078, 16.724], [2.502, 6.564, 17.36], [4.718, 3.58, 14.507], [5.352, 5.987, 15.324]]}, "run_times": ["melt and quench of 2 cells with the learned potential PET-MAD, 64 runs (180 atoms): 3,320 to 6,117 s each on 4 vCPUs (AMD EPYC, Intel Xeon).", "r²SCAN relaxation, 128 runs (180 atoms): 128 to 906 s each on 16 vCPUs (AMD EPYC, Intel Xeon).", "HSE06 single point, 4 runs (180 atoms): 454 to 671 s each on 16 vCPUs (AMD EPYC)."]}